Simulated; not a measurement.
{"formula": "MgAl4S7", "space_group": "Pmn2_1", "property": "second-order optical susceptibility", "method": {"name": "r²SCAN perturbation theory to third order, for the electrons at low frequency with the ions held", "program": "The DFT code for the response for the crystal's structure, with our own scripts for the figures over directions", "known_error": "In our tests on 17 crystals with gaps over 1.5 eV in r²SCAN, a main entry was typically 15% from the one measured with infrared light and at worst 3 times it, in NaNO₂, and small entries were far rougher."}, "notes": ["The response has local fields but no excitons, and keeps r²SCAN's own gap, which is about 3.6 eV on its k-mesh, though a mesh can miss the band edges.", "d is half of χ⁽²⁾, in Voigt's notation with x, y and z along a, b and c. Symmetry, and Kleinman's at low frequency, gives the entries that aren't listed, and all change sign in the inverted crystal.", "A powder's d is Kurtz and Perry's root mean square over orientations, which ignores phase matching. The largest d is a size, without its sign.", "Miller's ratio is the powder's d over the cube of the mean linear susceptibility.", "The remaining notes are on the crystal's structure and ground state.", "The gap in r²SCAN is typically 20 to 30% too narrow, by our tests."], "structure": {"cell": {"a": 15.02, "b": 6.208, "c": 6.127}, "sites": [["Mg", "2a", 0, 0.0545, 0], ["Al", "4b", 0.1195, 0.6416, 0.1253], ["Al", "4b", 0.2465, 0.8507, 0.637], ["S", "2a", 0, 0.7845, 0.2869], ["S", "4b", 0.1146, 0.7602, 0.7809], ["S", "4b", 0.1187, 0.2899, 0.2061], ["S", "4b", 0.2436, 0.8026, 0.2633]], "relaxed_in": "r²SCAN", "starting_structure": "a guess, made by putting other elements into another crystal's structure, and relaxing or resizing it with learned potentials"}, "values": {"powder_d_pm_per_V": 3.32, "largest_d_with_pump_and_harmonic_polarised_alike_pm_per_V": 5.39, "light_polarised_for_that_d": "at θ = 54° from z and φ = 0° from x", "d_pm_per_V": {"d31": 4.63, "d32": 1.53, "d33": 0.22}, "refractive_indices_for_light_polarised": {"along a": 2.066, "along b": 2.012, "along c": 1.998}, "miller_ratio_pm_per_V": 0.111}, "ground_state": {"method": "r²SCAN", "program": "dft", "energy_above_hull_meV_per_atom": 83, "magnetic_order": "none"}, "notes_on_the_results": {"notes": ["The structure was relaxed with older ones."]}, "run_times": {"this_property": ["r²SCAN DFPT Raman tensors and χ⁽²⁾ with their ground state (24 atoms, 9 k-points, further k-points of its own for the field's response): 2.3 min on 16 vCPUs (Intel Xeon)."]}}